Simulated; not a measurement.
{"material": "amorphous Ge₁₁Te₈₉", "family": "selector and phase-change alloys", "design": {"base": "Te", "second": "Ge", "second_percent": 11, "third": null, "third_percent": 0, "fourth": null, "fourth_percent": 0}, "nominal_atomic_percent": {"Ge": 11.0, "Te": 89.0}, "method": "A learned potential (a NEP) cooled 6 melts of about 100 atoms (starting temperature 1200 K) at 0.7 K/ps, under 0.3 GPa, and another, PET-MAD, annealed them. r²SCAN+rVV10 then relaxed each glass's atoms and volume at 0 K. The melts were cooled under a load, which was chosen to bring six trial glasses near their measured densities. So fast a quench leaves more disorder than a real glass has, and the composition may really crystallise or unmix. The cells were relaxed in r²SCAN+rVV10 at one k-point, without spin, first by VASP and then more tightly by our DFT code, which moved a cell's atoms by up to 0.65 Å. The density, the neighbours, the spectrum and HSE06's levels are our DFT code's, of the cells as it left them. The moduli, the formation energy and any dielectric constant are VASP's, of the cells as VASP had left them. A cell counts as relaxed if no force is over 0.15 eV/Å. A learned potential proposes how the ions follow a strain or a field, and directions in which it slides are pinned. That can leave one cell's modulus a fifth too high. The moduli are Voigt's averages, an upper bound. Neighbours are counted within 0.4 Å of the sum of their covalent radii but not across four-membered rings, and their means are over the atoms. The mean bond length averages each kind of bond's median. The formation energy is from the elements' crystals and molecules, whose runs had their own cutoff and k-meshes, with no correction. The electrons' responses are plain r²SCAN's. The spectrum is our DFT code's, of independent electrons on a 2×2×2 mesh, with the empty bands raised by HSE06's shift. Tauc's line is fitted where α is 100,000 to 400,000 per cm. The index is at 1550 nm, from that spectrum alone. The index leaves out the defects' absorption, below the Tauc gap or under 0.25 eV in r²SCAN. A nearly gapless cell's index can be a fifth from the others'. The gap between a cell's HSE06 levels is left out where its gap at Γ in r²SCAN+rVV10 is under 0.25 eV, as such a cell may have a lower state with spin.", "check_against_measurements": {"summary": "Against measurements on chalcogenide films and glasses, this method's mean error, and its root-mean-square error in a change, were: density 3% low and 4% (32 cases, and 1 with no value); Young's modulus 14% low and 20% (32 cases); index 7% high and 11% (18 cases); dielectric constant κ 4% high and 24% (8 cases, and 2 with no value); Tauc gap 22% low and 29% (27 cases). Over amorphous materials of all sorts, they were 1% high and 2% for 50 bond lengths, and 1% high and 13% for 53 coordination numbers. Between like materials the Tauc gap did no better than predicting no change. There were too few cases to judge dielectric constant κ. No formation energy or thermal conductivity was compared. The check didn't have our DFT code's relaxation, spectra and levels, so the errors with those are untested.", "properties": {"density": {"bar": "met", "least_change_taken_as_resolved": "10%"}, "Young's modulus": {"bar": "missed, with an error in a change of 20%, against a bar of 13% and 44% for predicting no change", "least_change_taken_as_resolved": "22%"}, "refractive index": {"bar": "missed, with an error in a change of 11%, against a bar of 3.5% and 22% for predicting no change", "least_change_taken_as_resolved": "13%"}, "mean bond length": {"bar": "missed, with an error in a change of 2.7% among films, against a bar of 2% and 22% for predicting no change", "least_change_taken_as_resolved": "4%"}, "mean coordination number": {"bar": "missed, with an error in a change of 13% (15% among films), against a bar of 10% and 69% for predicting no change", "least_change_taken_as_resolved": "17%"}}, "failed": {"Tauc gap, between like materials": "an error in a change of 29%, against a bar of 9% and 24% for predicting no change"}}, "density_g_per_cm3": {"mean": 5.614, "standard_error": 0.037, "cells": 6}, "youngs_modulus_gpa": null, "refractive_index": null, "tauc_gap_ev": {"mean": 0.472, "standard_error": 0.068, "cells": 6}, "mean_coordination": {"mean": 2.403, "standard_error": 0.027, "cells": 6}, "mean_bond_length_angstrom": {"mean": 2.772, "standard_error": 0.006, "cells": 6}, "formation_energy_ev_per_atom": {"mean": 0.106, "standard_error": 0.001, "cells": 6}, "reuss_lower_bound_on_youngs_modulus_gpa": null, "neighbours": {"Ge": {"Ge": {"number": 0.091, "median_distance_angstrom": 2.535}, "Te": {"number": 3.621, "median_distance_angstrom": 2.65}}, "Te": {"Ge": {"number": 0.448, "median_distance_angstrom": 2.65}, "Te": {"number": 1.794, "median_distance_angstrom": 2.834}}}, "spectrum": {"note": "Near and below the gap it includes the defect states that so fast a quench leaves. There one cell's transition can dominate, and so coarse a mesh can exaggerate it. Points that those lowest transitions dominate are left out.", "photon_energy_ev": [1.0, 1.5, 2.0, 2.5, 3.0, 3.5], "epsilon_2": [10.551, 17.179, 20.768, 19.571, 16.122, 11.921]}, "each_cells_hse06_gap_between_levels_at_gamma_ev": null, "hse06_shift_of_the_spectrum_ev": 0.249, "each_cells_refractive_index": null, "notes_on_the_results": {"why_null": "Values of each_cells_hse06_gap_between_levels_at_gamma_ev, youngs_modulus_gpa, reuss_lower_bound_on_youngs_modulus_gpa, refractive_index and each_cells_refractive_index that aren't known to be sound are left out.", "remarks": ["Cell 1 gave no response to a field. As VASP had left it, its gap in r²SCAN is under 0.25 eV, which is too narrow for a finite field.", "Cell 2 gave no response to a field. As VASP had left it, its gap in r²SCAN is under 0.25 eV, which is too narrow for a finite field.", "Cell 3 gave no response to a field. As VASP had left it, its gap in r²SCAN is under 0.25 eV, which is too narrow for a finite field.", "Cell 4 gave no response to a field. As VASP had left it, its gap in r²SCAN is under 0.25 eV, which is too narrow for a finite field.", "HSE06's highest filled and lowest empty levels at Γ may be a defect's.", "HSE06's shift is how much further apart it puts the six levels on each side of the gap, on average, than r²SCAN does.", "Tauc's line is fitted to the cells' mean r²SCAN spectrum of independent electrons, raised by HSE06's shift, where α is 100,000 to 400,000 cm⁻¹.", "The cells that have a spectrum have a mean density of 5.614 g/cm³."]}, "run_times": ["melt and quench on a learned NEP in LAMMPS, and an anneal on PET-MAD-S 1.6, 6 runs (100 atoms): 949 to 1,029 s each on 4 vCPUs (AMD EPYC).", "r²SCAN+rVV10 relaxation in our DFT code, 6 runs (100 atoms): 89 to 582 s each on 8 vCPUs (AMD EPYC, Intel Xeon).", "r²SCAN optical spectrum and HSE06 levels in our DFT code, 6 runs (100 atoms): 130 to 302 s each on 16 vCPUs (AMD EPYC, Intel Xeon)."]}